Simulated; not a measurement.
{"material": "amorphous SiO₂/largely crystalline HfO₂ with an oxide layer of 50% Cs and 50% Nb", "family": "dipole layers between amorphous silica and largely crystalline hafnia", "design": {"dopant": "Cs", "codopant": "Nb", "share": 50}, "added_cations_1e14_per_cm2": {"Cs": 3.63, "Nb": 3.63}, "method": "Learned potentials made this structure. NEP89 quenched the two films, and PET-MAD relaxed them, and then, with every mass set to 25 u, melted the middle of the stack at 5000 K, held it at 3200 K for 4.5 ps, cooled it to 1400 K in 9 ps and then to 100 K, and relaxed it. r²SCAN at 500 eV (PAW, Γ point, dipole correction) then relaxed it for up to 12 steps, towards 0.12 eV/Å. Atoms tagged 0 stayed where the potentials put them, and those tagged 2 moved as one body. The undoped stacks' and crystalline oxides' values were calculated beforehand in the DFT code, with the same PAW files. A threshold shift is the vacuum step of a blank, which is the same stack with a layer of HfO₂, less this stack's.", "check_against_measurements": "This method missed its check: for six elements, differences between mean shifts were 0.32 V off, where 0.25 was allowed and predicting no change gives 0.44. That supports a large change's direction, and not its size. The other quantities are unchecked. No measured shift was compared for Cs. No measured shift was compared for Nb.", "limits": "There is no silicon channel, gate metal or fixed charge, and the layer was put at the interface by hand. The potentials have no explicit long-range electrostatics. PET-MAD's energies favour large dipoles more than r²SCAN's do, so it probably exaggerates differences between layers. The slab's free faces can set its gap. The melt's height is fixed by an assumed volume for each oxide, which the added thickness mostly repeats.", "note": "This is one small glass. Its step scatters from glass to glass by 0.6 to 1.2 V, depending on the layer, so only the mean of many is a prediction. A state's shares are as the DFT code divides it among the atoms, and another division would give other shares.", "zero_of_the_shifts": "The blank only adds HfO₂ to HfO₂, which should shift nothing, yet its vacuum step lies 0.26 ± 0.05 V from that of the stack with no layer, for an unknown cause. So the zero of these shifts is unsure by about that much, and those from the blank were mostly more negative than the measured ones.", "threshold_shift_of_all_cells_V": {"mean": -1.12, "standard_error": 0.103, "cells": 126, "mean_from_the_stack_with_no_layer": -0.86}, "r2SCAN": {"vacuum_step_hafnia_less_silica_eV": 0.284, "slab_gap_eV": 3.554, "highest_filled_state_shares": {"Si": 0.01, "O": 0.94, "Hf": 0.03, "Cs": 0.01, "Nb": 0.02}, "lowest_empty_state_shares": {"Si": 0.0, "O": 0.31, "Hf": 0.06, "Cs": 0.0, "Nb": 0.63}, "threshold_shift_V": -2.259, "largest_force_left_eV_per_angstrom": 0.079, "dopants": {"Cs": {"effective_coordination_number": 7.53, "oxygen_bond_angstrom": 3.164, "share_of_its_oxygens_on_Si": 0.64, "share_of_its_oxygens_on_Hf": 0.29}, "Nb": {"effective_coordination_number": 4.54, "oxygen_bond_angstrom": 1.915, "share_of_its_oxygens_on_Si": 0.17, "share_of_its_oxygens_on_Hf": 0.61}}, "Si_O_Si_bridges": 47, "oxygens_on_one_Si": 3, "O_O_bonds": 0}, "structure_from_the_learned_potentials": {"cell_angstrom": [10.5, 10.5, 30.0], "elements": "Si Si O O O Si O Si Si O O Si O O Si O O O O O O Si O O Si Si Si Si O O O Si O O O O Si O Si O O O O O Si O O O Si O O Si O Si O O Si O O O Si O Si O O O O O Si O Si O O O O Hf O Hf O Hf O O Hf O Hf Hf O O Hf O O O Hf O Hf O Hf O O O Hf O Hf O Hf Hf O Hf O O O O O O O O O O O O Hf O O O O Hf Hf O O Hf O O O Hf Hf Hf O Hf O O Hf O O O Cs Nb O O Nb O O O Cs O O Nb O O Nb Cs O O Cs O", "tags": "01101100010001111011011010111101100111011111110010010011101000001100010021211111222212222112121221111122111221211121212122121212122221222111221111111111111111111111", "positions_angstrom": [[5.265, 9.789, 6.215], [7.478, 5.864, 9.278], [9.976, 7.81, 12.299], [4.364, 3.748, 6.62], [8.602, 5.477, 10.369], [1.947, 5.664, 12.244], [2.082, 4.79, 7.271], [4.171, 7.804, 8.228], [0.012, 1.104, 6.942], [3.077, 9.689, 12.09], [4.382, 6.175, 7.948], [0.307, 8.926, 5.95], [2.952, 1.602, 7.425], [9.428, 9.989, 13.507], [10.498, 8.516, 10.901], [7.618, 3.829, 13.097], [6.266, 5.979, 12.659], [5.263, 8.869, 7.593], [9.665, 3.466, 11.24], [9.966, 10.086, 10.965], [6.665, 4.502, 8.741], [3.256, 8.236, 11.222], [1.8, 2.939, 9.15], [0.81, 10.486, 6.054], [9.968, 0.46, 12.31], [8.231, 9.89, 6.187], [8.792, 8.494, 13.184], [6.256, 7.311, 11.751], [8.746, 1.536, 12.358], [1.031, 0.995, 12.398], [0.596, 0.721, 8.44], [6.228, 4.665, 13.628], [1.59, 5.987, 13.757], [3.448, 6.298, 5.579], [4.139, 8.991, 5.289], [7.46, 8.354, 12.224], [2.503, 0.635, 11.691], [7.087, 2.75, 10.665], [2.056, 1.378, 8.758], [3.054, 6.683, 11.696], [9.473, 8.041, 9.732], [4.666, 6.631, 18.5], [6.511, 6.88, 10.142], [5.03, 3.64, 13.2], [10.057, 4.766, 10.337], [3.573, 1.766, 12.181], [1.498, 8.148, 5.159], [10.365, 4.466, 8.747], [8.224, 2.984, 11.837], [6.758, 9.815, 5.529], [2.825, 8.132, 7.37], [5.931, 3.392, 9.68], [8.307, 6.558, 8.04], [2.994, 7.885, 5.762], [3.924, 8.294, 9.708], [2.632, 0.655, 10.056], [3.957, 3.354, 12.043], [8.932, 0.849, 6.579], [1.556, 8.383, 10.665], [9.318, 9.075, 5.261], [3.603, 5.219, 6.84], [0.397, 2.699, 6.832], [4.455, 2.186, 7.227], [5.073, 0.924, 6.39], [4.679, 3.77, 10.626], [0.711, 5.55, 11.133], [5.297, 2.321, 8.626], [10.45, 8.149, 7.369], [1.056, 3.74, 7.94], [4.94, 8.203, 11.894], [9.045, 8.014, 8.198], [8.076, 9.159, 7.62], [2.237, 5.576, 24.781], [5.831, 4.033, 17.831], [9.233, 5.576, 24.777], [9.196, 8.535, 19.537], [8.377, 4.957, 19.074], [4.105, 5.876, 20.624], [2.362, 6.917, 20.481], [7.409, 0.702, 20.733], [9.226, 2.766, 24.837], [2.232, 0.325, 24.787], [0.484, 1.617, 24.415], [0.488, 0.364, 22.831], [9.89, 5.438, 17.622], [9.24, 9.455, 23.317], [9.238, 0.327, 24.789], [0.483, 3.09, 23.029], [3.985, 6.865, 24.413], [7.582, 7.333, 19.102], [3.934, 9.426, 19.156], [5.734, 8.015, 24.84], [9.288, 3.135, 19.377], [5.73, 0.325, 24.773], [2.085, 8.435, 19.154], [7.493, 0.358, 22.831], [2.236, 4.203, 23.31], [0.586, 1.951, 19.159], [2.128, 4.457, 21.243], [9.232, 1.671, 20.864], [7.612, 5.9, 20.656], [5.679, 9.681, 21.116], [9.23, 4.201, 23.311], [7.471, 5.612, 22.831], [0.458, 5.842, 20.739], [3.956, 0.404, 20.681], [5.745, 7.032, 20.813], [5.728, 4.205, 23.314], [2.237, 2.768, 24.838], [9.242, 7.047, 21.065], [2.235, 8.018, 24.839], [0.484, 9.696, 19.208], [2.218, 9.671, 21.134], [5.606, 1.692, 20.932], [7.489, 8.336, 23.028], [9.266, 9.721, 21.196], [5.73, 5.573, 24.792], [0.624, 4.519, 19.203], [3.973, 0.356, 22.826], [9.334, 4.41, 21.212], [5.736, 9.447, 23.31], [5.728, 2.766, 24.838], [2.148, 8.06, 17.256], [3.986, 8.332, 23.02], [7.45, 9.848, 19.271], [3.98, 1.616, 24.407], [2.204, 3.127, 19.679], [3.982, 3.08, 23.012], [5.889, 4.433, 20.927], [7.484, 6.865, 24.415], [0.488, 8.336, 23.018], [0.489, 5.613, 22.826], [7.478, 3.086, 23.018], [0.498, 0.573, 20.735], [0.488, 6.869, 24.409], [2.237, 9.454, 23.312], [3.989, 5.609, 22.829], [5.82, 8.43, 19.248], [3.931, 1.9, 19.079], [0.551, 6.082, 16.178], [7.48, 1.619, 24.409], [9.24, 8.015, 24.841], [6.218, 8.472, 17.074], [3.948, 6.842, 15.594], [4.654, 9.652, 14.7], [5.504, 3.113, 19.406], [0.172, 7.066, 19.018], [2.58, 4.149, 12.197], [7.88, 7.86, 16.512], [9.186, 8.771, 17.374], [2.272, 1.698, 21.059], [8.267, 8.02, 14.624], [6.494, 10.283, 10.082], [6.011, 5.03, 15.166], [9.656, 3.504, 17.352], [2.031, 7.143, 15.497], [1.744, 8.675, 14.679], [8.197, 6.085, 16.68], [4.756, 5.477, 16.798], [0.552, 0.329, 16.454], [3.319, 4.518, 16.755], [3.853, 4.32, 19.442], [0.038, 3.676, 14.509], [7.357, 2.326, 19.283]]}, "structure_after_r2SCAN": {"cell_angstrom": [10.5, 10.5, 30.0], "elements": "Si Si O O O Si O Si Si O O Si O O Si O O O O O O Si O O Si Si Si Si O O O Si O O O O Si O Si O O O O O Si O O O Si O O Si O Si O O Si O O O Si O Si O O O O O Si O Si O O O O Hf O Hf O Hf O O Hf O Hf Hf O O Hf O O O Hf O Hf O Hf O O O Hf O Hf O Hf Hf O Hf O O O O O O O O O O O O Hf O O O O Hf Hf O O Hf O O O Hf Hf Hf O Hf O O Hf O O O Cs Nb O O Nb O O O Cs O O Nb O O Nb Cs O O Cs O", "tags": "01101100010001111011011010111101100111011111110010010011101000001100010021211111222212222112121221111122111221211121212122121212122221222111221111111111111111111111", "positions_angstrom": [[5.265, 9.789, 6.215], [7.525, 5.826, 9.293], [10.122, 7.627, 12.201], [4.364, 3.748, 6.62], [8.631, 5.368, 10.382], [2.061, 5.464, 12.122], [2.082, 4.79, 7.271], [4.171, 7.804, 8.228], [0.012, 1.104, 6.942], [3.172, 9.569, 12.022], [4.382, 6.175, 7.948], [0.307, 8.926, 5.95], [2.952, 1.602, 7.425], [9.556, 9.767, 13.469], [10.635, 8.367, 10.834], [7.676, 3.568, 12.86], [6.408, 5.816, 12.708], [5.263, 8.869, 7.593], [9.776, 3.289, 11.115], [10.17, 9.944, 10.923], [6.665, 4.502, 8.741], [3.364, 8.089, 11.236], [1.805, 2.937, 9.141], [0.81, 10.486, 6.054], [10.102, 0.263, 12.289], [8.231, 9.89, 6.187], [8.974, 8.24, 13.161], [6.349, 7.161, 11.822], [8.86, 1.313, 12.236], [1.151, 0.843, 12.436], [0.596, 0.721, 8.44], [6.424, 4.426, 13.559], [1.737, 5.672, 13.646], [3.448, 6.298, 5.579], [4.139, 8.991, 5.289], [7.561, 8.19, 12.316], [2.616, 0.524, 11.68], [7.276, 2.535, 10.434], [2.056, 1.378, 8.758], [3.158, 6.498, 11.578], [9.532, 7.958, 9.71], [5.213, 5.801, 18.407], [6.589, 6.818, 10.197], [5.053, 3.579, 13.274], [10.092, 4.674, 10.332], [3.728, 1.624, 12.152], [1.498, 8.148, 5.159], [10.365, 4.466, 8.747], [8.352, 2.74, 11.659], [6.758, 9.815, 5.529], [2.825, 8.132, 7.37], [6.055, 3.311, 9.651], [8.307, 6.558, 8.04], [2.994, 7.885, 5.762], [4.043, 8.256, 9.727], [2.646, 0.635, 10.04], [4.083, 3.217, 12.047], [8.932, 0.849, 6.579], [1.683, 8.209, 10.59], [9.318, 9.075, 5.261], [3.603, 5.219, 6.84], [0.397, 2.699, 6.832], [4.455, 2.186, 7.227], [5.073, 0.924, 6.39], [4.926, 3.674, 10.722], [0.772, 5.428, 11.086], [5.297, 2.321, 8.626], [10.45, 8.149, 7.369], [1.056, 3.74, 7.94], [5.014, 8.02, 11.965], [9.045, 8.014, 8.198], [8.076, 9.159, 7.62], [3.016, 4.628, 24.57], [6.535, 3.228, 17.62], [10.012, 4.627, 24.567], [9.949, 7.626, 19.338], [9.132, 4.054, 18.858], [4.825, 4.962, 20.471], [3.098, 6.019, 20.34], [8.173, -0.211, 20.535], [10.005, 1.818, 24.626], [3.01, -0.623, 24.576], [1.263, 0.669, 24.204], [1.266, -0.585, 22.621], [10.677, 4.56, 17.466], [10.018, 8.506, 23.107], [10.016, -0.622, 24.578], [1.262, 2.142, 22.818], [4.764, 5.917, 24.202], [8.322, 6.413, 18.851], [4.702, 8.559, 18.978], [6.513, 7.067, 24.63], [10.048, 2.227, 19.169], [6.509, -0.623, 24.563], [2.83, 7.568, 19.021], [8.271, -0.59, 22.62], [3.014, 3.255, 23.099], [1.345, 1.055, 18.968], [2.899, 3.536, 21.033], [9.984, 0.764, 20.652], [8.37, 4.976, 20.451], [6.452, 8.764, 20.923], [10.009, 3.252, 23.101], [8.25, 4.664, 22.62], [1.23, 4.93, 20.554], [4.736, -0.473, 20.476], [6.509, 6.09, 20.62], [6.506, 3.257, 23.103], [3.016, 1.819, 24.627], [9.988, 6.128, 20.853], [3.014, 7.069, 24.628], [1.212, 8.806, 19.027], [2.979, 8.764, 20.915], [6.38, 0.788, 20.717], [8.268, 7.388, 22.818], [10.022, 8.808, 20.99], [6.509, 4.625, 24.581], [1.403, 3.625, 19.008], [4.752, -0.592, 22.615], [10.102, 3.485, 20.991], [6.514, 8.499, 23.099], [6.506, 1.817, 24.627], [2.811, 7.444, 17.086], [4.765, 7.384, 22.81], [8.195, 8.935, 19.077], [4.758, 0.668, 24.196], [2.982, 2.227, 19.452], [4.761, 2.132, 22.802], [6.695, 3.496, 20.71], [8.263, 5.917, 24.204], [1.266, 7.388, 22.808], [1.268, 4.665, 22.615], [8.256, 2.137, 22.808], [1.255, -0.327, 20.537], [1.266, 5.921, 24.198], [3.015, 8.505, 23.101], [4.768, 4.661, 22.619], [6.554, 7.529, 19.115], [4.742, 1.012, 18.834], [1.389, 5.272, 16.133], [8.259, 0.671, 24.198], [10.019, 7.067, 24.63], [6.836, 7.488, 16.976], [4.442, 6.004, 15.464], [5.152, 9.148, 15.164], [6.302, 2.229, 19.174], [0.952, 6.18, 18.844], [2.67, 3.948, 11.985], [8.534, 6.961, 16.406], [9.876, 7.886, 17.19], [3.06, 0.791, 20.825], [8.703, 7.53, 14.559], [6.403, 10.164, 10.241], [6.599, 4.568, 15.131], [10.446, 2.623, 17.149], [2.626, 6.547, 15.362], [2.447, 8.125, 14.546], [9.075, 5.225, 16.346], [5.313, 4.685, 16.738], [1.031, -0.367, 16.239], [3.978, 3.6, 16.668], [4.636, 3.412, 19.29], [0.13, 3.343, 14.272], [8.12, 1.401, 19.023]]}, "run_times": ["melt and quench of 2 cells with the learned potential PET-MAD, 64 runs (164 atoms): 2,175 to 7,073 s each on 4 vCPUs (AMD EPYC, Intel Xeon).", "r²SCAN relaxation, 127 runs (164 atoms): 113 to 1,420 s each on 16 vCPUs (AMD EPYC, Intel Xeon).", "HSE06 single point, 4 runs (164 atoms): 481 to 994 s each on 16 vCPUs (AMD EPYC, Intel Xeon)."]}